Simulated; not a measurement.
{"formula": "Ca3SiO", "space_group": "Imma", "property": "surface energy and band edges", "of": {"face": "(1 2 1)", "termination": "2 Ca, with Ca at 1.41 Å beneath it as cut"}, "method": {"name": "r²SCAN on a slab, with HSE06 for the band edges that are marked so", "program": "dft", "known_error": "In our tests on ten faces, ionisation energies were on average 0.4 eV off in HSE06 and 0.8 in r²SCAN, and up to 1.1 and 1.7 too low (MgO), and seven faces' affinities 0.3 and 0.4 eV off on average, and up to 0.9 and 1.2; the surface energy is untested."}, "notes": ["The band edges are the crystal's own, and leave out the face's states in the gap.", "The cut breaks 16.0 Ca–Si (3.20 to 3.45 Å) and 6.4 Ca–O (2.36 Å) bonds per nm², besides 3.2 Ca–Si (3.57 Å) contacts, for the two new faces together.", "The slab is bare and stoichiometric. A learned potential (PET-OMat) chose its cut and starting positions, from which r²SCAN relaxed it, with its middle held. A reconstruction may have been missed.", "The remaining notes are on the crystal's structure and ground state.", "A measured crystal that otherwise matches it is reported with a distortion to a lower symmetry, which the calculated one lacks."], "caution": "Some of these results are doubtful; see the notes after them.", "structure": {"cell": {"a": 6.637, "b": 9.388, "c": 6.66}, "sites": [["Ca", "4e", 0, 0.25, 0.0368], ["Ca", "8g", 0.25, 0.5185, 0.25], ["Si", "4e", 0, 0.25, 0.5011], ["O", "4a", 0, 0, 0]], "relaxed_in": "r²SCAN", "starting_structure": "a calculated one from the Materials Project", "slab": {"atoms": 60, "thickness_A": 19.9, "surface_cell": {"a": 6.64, "b": 9.4, "gamma": 90.1}}}, "values": {"surface_energy_J_per_m2": 0.88, "ionisation_energy_eV": 1.63, "electron_affinity_eV": 1.32, "ionisation_energy_hse06_eV": 1.72, "electron_affinity_hse06_eV": 1.13, "gap_at_face_eV": 0.15, "empty_surface_states_below_conduction_bottom_eV": 0.15, "tensile_surface_stress_averaged_over_directions_N_per_m": 0.8, "outer_atoms_move_out_from_slab_middle_A": {"Ca": -0.31}}, "ground_state": {"method": "r²SCAN", "program": "dft", "energy_above_hull_meV_per_atom": 0, "magnetic_order": "none"}, "notes_on_the_results": {"notes": ["The ionisation energy lies outside the usual range, so it may be wrong.", "The remaining notes are on the crystal's structure and ground state.", "In r²SCAN, a gap as narrow as this crystal's is often half the real one, or less."]}, "run_times": {"this_property": ["The learned potential PET-OMat, first guess at the structure, which DFT may not use (10 atoms): 9 s on 4 vCPUs (AMD EPYC).", "The learned potential PET-OMat, screening and relaxations of candidate slabs, 4 runs (at most 128 atoms): from 64 s (1 face) to 4.8 min (12 faces) on 16 vCPUs, summing to 8.8 min.", "r²SCAN relaxation in a fixed cell, 6 runs (cell with vacuum): from 3.0 min (60 atoms, 12 k-points, 5 steps) to 13 min (60 atoms, 8 k-points, 15 steps) on 16 vCPUs, summing to 43 min.", "r²SCAN single point, 23 runs: from 9 s (20 atoms, 105 k-points) to 8.6 min (80 atoms, 45 k-points, cell with vacuum) on 16 vCPUs, summing to 35 min.", "r²SCAN single point, 4 runs: from 13 s (10 atoms, 165 k-points) to 19 s (10 atoms, 175 k-points) on 4 vCPUs, summing to 60 s.", "r²SCAN single point (100 atoms, 45 k-points, cell with vacuum): 7.4 min on 32 vCPUs (AMD EPYC).", "r²SCAN single point with band energies, 3 runs (15 k-points, cell with vacuum): from 1.8 min (60 atoms, bands at 17 k-points) to 6.5 min (80 atoms, bands at 17 k-points) on 16 vCPUs, summing to 12 min.", "r²SCAN single point with band energies, 2 runs (10 atoms, bands at 1 k-point): 7 s (4×4×4 k-mesh) and 9 s (108 k-points) on 4 vCPUs (Intel Xeon).", "HSE06 single point, 2 runs: 25 s (10 atoms, 4×4×4 k-mesh) and 12 min (40 atoms, 6 k-points, cell with vacuum) on 16 vCPUs (AMD EPYC).", "HSE06 single point, unfinished, 2 runs (60 atoms, 6 k-points, cell with vacuum): 5.0 h each on 16 vCPUs.", "Together these used 194 vCPU-hours.", "These runs were for 7 cuts of its faces together."]}}